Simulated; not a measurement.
{"formula": "GeSe", "space_group": "Fm-3m", "property": "dilute substitutional solute", "of": {"solute": "P"}, "method": {"name": "r²SCAN supercell, relaxed in a fixed cell and corrected for its strain", "program": "dft", "known_error": "In pure non-magnetic metals, plain r²SCAN missed 22 measured heats of solution by 0.13 eV on average and up to 0.5, 32 changes of volume by 0.6 Å³ and up to 3.8, with transition metals' the worst, and 18 bindings with a vacancy by 0.07 eV and up to 0.2, and all three heats at saturation were 0.3 to 0.7 eV too high; no compound was checked."}, "notes": ["One atom of P took the place of one of Se or Ge in a supercell of 64 atoms that repeats every 11.2 Å, and the atoms were relaxed in the fixed cell. Each of two unlike sites was calculated.", "The remaining notes are on the crystal's structure and ground state.", "A real form can lie above another if it is made at high pressure or temperature. DFT can also misrank two forms, as r²SCAN puts rutile above anatase, and hcp Co above bcc."], "caution": "Some of these results are doubtful; see the notes after them.", "structure": {"cell": {"a": 5.619}, "sites": [["Ge", "4a", 0, 0, 0], ["Se", "4b", 0.5, 0.5, 0.5]], "relaxed_in": "r²SCAN", "starting_structure": "a calculated one from the Materials Project"}, "values": {"heat_of_solution_from_its_element_eV": null, "heat_of_solution_at_saturation_eV": null, "change_of_volume_Å3_per_solute_atom": null, "strongest_binding_with_a_neighbouring_vacancy_that_is_not_rare_at_that_chemical_potential_eV": null}, "ground_state": {"method": "r²SCAN", "program": "dft", "energy_above_hull_meV_per_atom": 100, "magnetic_order": "none"}, "notes_on_the_results": {"notes": ["With the P on Se, a check fails. The crystal itself has a lower form, into which the defect lets it relax. With the atom put back, the supercell of 64 atoms relaxes to 16 meV per atom under the crystal, or 1.01 eV in all. There Ge has moved furthest, by 0.14 Å, and to within 0.1 Å the space group is R3m. With a lone vacancy of Ge, a check fails. The crystal itself has a lower form, into which the defect lets it relax. With the atom put back, the supercell of 64 atoms relaxes to 15 meV per atom under the crystal, or 0.99 eV in all. There Ge has moved furthest, by 0.17 Å, and to within 0.1 Å the space group is Pmn2_1. It seems to shift the Fermi level of so small a supercell, which can make its energy far too high. So the numbers below are only as calculated, and none counts as a value.", "Its heat of solution on Se is 0.32 eV, counted from black P (space group Cmce; measured enthalpies usually start from red P or else from white P, which lies higher). By these energies the host lies above a mixture of other phases, and so can't grow in equilibrium. The conditions that those would set stand in for its growth, with a chemical potential, counted from the element at 0 K, of −0.48 eV for Se. The heat would be 1.47 eV on Ge. At saturation the heat on Se is 0.39 eV, with chemical potentials, counted from the elements at 0 K, of −0.06 eV for P and −0.48 eV for Se, in equilibrium with solid GeSe₂ from the Materials Project and solid GePSe (structure by analogy). That heat depends on how stable solid GePSe really is, for which only a predicted structure was used. The higher the heat at saturation, the less dissolves. The host lies 100 meV per atom above its competing phases of other formulas, and is taken as level with them for the chemical potentials, which is a convention: setting them by the host and some of those phases could move a heat by many times that much.", "With the P on Se, relaxing moves the nearest atoms: 6 Ge by between 0.31 Å inwards and 0.01 Å outwards. The P stays on the site, and as nearest neighbours has 6 Ge at 2.51 to 2.83 Å. By the cell's stress and the host's bulk modulus, each atom of P would shrink the crystal by 16.6 Å³, or 75% of a mean atom's volume. For the fixed cell's strain, 0.02 eV has been taken off its energy there. For a large misfit, larger cells changed the heats by up to 0.2 eV in our three tests, and may change them by more. The solute is set against the supercell relaxed without it, which lies 1.01 eV under the undistorted crystal. This state has no moments, and no run started with one on the solute.", "Its binding energy with a vacancy of Ge at 2.81 Å is −0.32 eV, so they repel. There the P, which is on Se, moves 0.58 Å away from the empty site. With other neighbours it is 0.15 eV for Se at 3.97 Å. Each is counted from the solute and the vacancy in cells of their own, with every cell corrected for its strain. A lone vacancy takes 0.19 eV on Ge and 1.29 eV on Se, in the growth for which the heat of solution is given. A kind that takes over 0.3 eV more than the cheapest is rare, and its binding doesn't count. Each cell is also set against the host as that relaxes once the cell's defects are undone. Against the undistorted host, the binding of −0.32 eV would be −1.31 eV.", "With the P on Ge, a check fails. The crystal itself has a lower form, into which the defect lets it relax. With the atom put back, the supercell of 64 atoms relaxes to 15 meV per atom under the crystal, or 0.99 eV in all. There Ge has moved furthest, by 0.17 Å, and to within 0.1 Å the space group is Pmn2_1. That bears only on a much dearer site's figure. With a vacancy of Se at 3.97 Å, a check fails. The crystal itself has a lower form, into which the defect lets it relax. With the atom put back, the supercell of 64 atoms relaxes to 15 meV per atom under the crystal, or 0.99 eV in all. There Ge has moved furthest, by 0.17 Å, and to within 0.1 Å the space group is Pmn2_1. It seems to shift the Fermi level of so small a supercell, which can make its energy far too high. That bears only on the figures for a pair that doesn't count.", "No site between the atoms was calculated. Each cell was relaxed again after the P, or a lone vacancy's neighbour, had been pushed 0.3 Å off its place, so that no symmetry could hold it. That lowered the cell's energy by 0.93 eV for the lone P on Se, 1.21 eV for the lone P on Ge, 0.33 eV for the pair with a vacancy of Ge at 2.81 Å, 0.77 eV for the lone vacancy of Ge, 0.27 eV for the pair with a vacancy of Se at 3.97 Å and 1.72 eV for the lone vacancy of Se, and the results above are for those forms. A lower form may still have been missed. Zero-point motion and the entropy of vibrations are left out.", "Only the neutral solute was calculated. The host's bands only touch or overlap slightly, so the real crystal may have a gap, and a charged solute may then cost less.", "The remaining notes are on the crystal's structure and ground state.", "Another structure of this formula, one from Alexandria in space group R-3m, whose strongest bonds, judged by their lengths, form layers, lies 97 meV per atom below the crystal.", "Another structure of this formula, a measured one (COD 1528768) in space group Pnma, whose strongest bonds, judged by their lengths, form layers, lies 64 meV per atom below the crystal.", "The ground state's bands, in r²SCAN, touch or overlap only slightly, and that functional can close a real gap."]}, "run_times": {"this_property": ["Choice of a supercell: 3 s on 16 vCPUs (Intel Xeon).", "r²SCAN single point (2 atoms, 1,024 k-points): 6 s on 4 vCPUs (AMD EPYC).", "r²SCAN single point, 4 runs (63 atoms): from 28 s to 40 s (both of those: 32 k-points) on 16 vCPUs (AMD EPYC), summing to 2.4 min.", "r²SCAN single point, 2 runs (2 atoms, 1,024 k-points): 5 s each on 4 vCPUs (AMD EPYC).", "r²SCAN single point, 29 runs: from 32 s (64 atoms, 2×2×2 k-mesh, spin-polarised) to 3.7 min (63 atoms, 32 k-points, spin-polarised) on 16 vCPUs (AMD EPYC), summing to 44 min.", "r²SCAN relaxation in a fixed cell, 23 runs (2×2×2 k-mesh): from 19 s (64 atoms, 3 steps) to 6.5 min (64 atoms, spin-polarised, 15 steps) on 16 vCPUs (AMD EPYC), summing to 33 min.", "r²SCAN relaxation in a fixed cell, 4 runs (2×2×2 k-mesh): from 29 s (64 atoms, 3 steps) to 38 s (63 atoms, 4 steps) on 16 vCPUs (AMD EPYC), summing to 2.2 min.", "Together these used 22 vCPU-hours.", "Its runs, timed or not, include those on the perfect crystal, but not any shared ones behind its elements' energies and its competing phases."]}}